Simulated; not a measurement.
{"formula": "Sc6RhZn5", "space_group": "Cmmm", "property": "Bader charges", "method": {"name": "r²SCAN, with Bader's analysis of the density", "program": "our DFT code", "known_error": "In our tests on over 100 crystals, our DFT code's and VASP's mean charges of an element differed by 0.01 e in the median, and by about 0.3 e at most, in perchlorates, where our DFT code's match a calculation with all the electrons."}, "notes": ["Sites are numbered by element in the order of the structure's list, and are given only where an element's atoms differ by 0.05 e or more.", "A Bader charge is not an oxidation state: in a salt it's usually smaller, and in an alloy it also counts how the atoms share the space.", "Our own script averages the atoms' charges, and gives any maximum of the density on a bond between two like atoms of a non-metal or metalloid to those atoms.", "Electrons between the atoms, as in an electride, count as an atom's unless the density has a maximum there."], "values": {"mean_charges_e": {"Sc": 1.47, "Rh": -2.19, "Zn": -1.33}, "charges_of_unlike_sites_e": {"Zn1": -1.29, "Zn2": -1.29, "Zn3": -1.39}, "mean_basin_volumes_Å3": {"Sc": 11.9, "Rh": 28.3, "Zn": 23.6}}, "structure": {"cell": {"a": 4.663, "b": 13.957, "c": 6.677}, "sites": [["Sc", "4k", 0, 0, 0.2436], ["Sc", "8n", 0, 0.3367, 0.2461], ["Rh", "2b", 0.5, 0, 0], ["Zn", "2c", 0.5, 0, 0.5], ["Zn", "4i", 0, 0.1687, 0], ["Zn", "4j", 0, 0.168, 0.5]], "relaxed_in": "r²SCAN", "starting_structure": "a calculated one from the Alexandria database"}, "ground_state": {"method": "r²SCAN", "program": "our DFT code", "energy_above_hull_meV_per_atom": 0, "magnetic_order": "none"}, "run_times": {"this_property": ["Our DFT code, r²SCAN single point with Bader charges (12 atoms, 432 k-points): 14 s on 16 vCPUs (AMD EPYC)."]}}